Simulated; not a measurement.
{"formula": "CaSn", "space_group": "Cmcm", "property": "orbital make-up of the electronic states", "method": {"name": "r²SCAN, with Löwdin's projections of the states", "program": "our DFT code", "known_error": "In our tests on 61 crystals, our DFT code and VASP agreed within 0.05 eV on a centre and 1 point on a share nine times in ten, but another choice of orbitals often changes a share by 10 to 60% of itself, and typically moves a centre by 0.1 eV, or by 0.3 for an early metal's d and 0.7 for a metal's p."}, "notes": ["Our DFT code projects the states on free atoms' orbitals, made orthogonal by Löwdin's method, and our own script averages over energy, so counts and shares are approximate.", "A shell's centre is the mean energy of the middle 80% of its filled states, over all its element's atoms, and its marks are the means around their 10% and 90% points. Its count includes its share of the bonds, so a formally empty shell has one too.", "Energies are from the Fermi level, and states are counted down to −17 eV. A shell may have gaps between its marks, so its centre is a mean and needn't be a level. Weight in a distant band can pull a mark far out, and the centre too.", "Densities of states are of both spins, and are converged to about 5%, except beside narrow peaks and in dips. Those at the Fermi level are averaged over about 0.1 eV, so beside a steep edge they take in its tail.", "The rest of the states lies in shells that aren't named, such as most elements' outer s, or in no orbital, as between the atoms. Most metals' empty p shells aren't projected on, so their neighbours' counts and shares take in part of that weight.", "The empty d shell of Ca is projected on for the shares, and not for the counts.", "The d shell of Ca is wide enough to take in part of the neighbours' states, so its weight at the Fermi level can be too high.", "These states are calculated without spin–orbit coupling, which would split Sn 5p."], "values": {"filled_shells": {"Sn 5s": {"electrons_per_atom": 1.6, "centre_eV": -7.61, "lower_mark_eV": -9.5, "upper_mark_eV": -4.4}, "Sn 5p": {"electrons_per_atom": 3.6, "centre_eV": -2.37, "lower_mark_eV": -5.2, "upper_mark_eV": -1.0}}, "states_at_the_fermi_level_per_eV_per_atom": 0.41, "mean_states_per_eV_per_atom_in_ranges_from_the_fermi_level": {"−1.5 to 0 eV": 0.32, "−0.3 to 0 eV": 0.27, "0 to 0.3 eV": 0.63, "0 to 1.5 eV": 0.57}, "shares_at_the_fermi_level_percent": {"Ca 3d": 49, "Sn 5p": 38, "Sn 5s": 3, "the rest": 9}, "states_at_the_fermi_level_per_eV_per_atom_of_its_element": {"Ca 3d": 0.4, "Sn 5s": 0.028, "Sn 5p": 0.31}}, "structure": {"cell": {"a": 4.818, "b": 11.521, "c": 4.37}, "sites": [["Ca", "4c", 0, 0.1335, 0.25], ["Sn", "4c", 0, 0.4155, 0.25]], "relaxed_in": "r²SCAN", "starting_structure": "a calculated one from the Materials Project"}, "ground_state": {"method": "r²SCAN", "program": "our DFT code", "energy_above_hull_meV_per_atom": 0, "magnetic_order": "none"}, "notes_on_the_results": {"notes": ["Within 1.5 eV of the Fermi level the density of states, per eV and atom and averaged over about 0.1 eV, is highest (0.72) at the lower end of that range. Within 1.5 eV of the Fermi level it is lowest (0.18) at −0.55 eV."]}, "run_times": {"this_property": ["Our DFT code, r²SCAN single point with density of states, 2 runs (4 atoms, 8×8×8 k-mesh, 15×15×15 k-mesh for the density of states): 6 to 7 s each on 16 vCPUs (AMD EPYC).", "Of these, the runs added for the analysis of the shells used 96 vCPU-seconds.", "Of these, the runs added for the analysis of the Fermi level used 1.9 vCPU-minutes."]}}